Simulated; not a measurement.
{"formula": "Hf6MnFe5", "space_group": "Immm", "property": "electric field gradients and quadrupole couplings", "method": {"name": "r²SCAN", "program": "dft", "known_error": "In our tests on 74 crystals, 83 quadrupole couplings of various elements lay typically 10% from the measured ones, and within 25% four times in five, though small ones can be far off."}, "notes": ["The gradients are for atoms at rest. Vzz is the tensor's principal value of largest size. A coupling is the size of eQVzz/h, for the isotope's tabulated quadrupole moment Q (Stone, IAEA, INDC(NDS)-0833, 2021). A site's number counts its element's sites in the structure's order.", "Spin–orbit coupling is left out, which can move the gradients at and beside Hf. In our tests it moved some heavy elements' by next to nothing, and Bi's in Bi₂Se₃ by over half.", "The remaining notes are on the crystal's structure and ground state.", "r²SCAN puts the magnetic metals Cr, Fe and Co too low in energy beside many of their compounds, so one that has been made can seem unstable, most of all where that element is among its competing phases."], "caution": "Some of these results are doubtful; see the notes after them.", "values": {"sites": {"Hf1": {"Vzz_1e21_V_per_m2": -1.44, "asymmetry": 0.4, "isotope": "177Hf", "quadrupole_coupling_size_MHz": 117, "highest_NQR_line_MHz": 24.7}, "Hf2": {"Vzz_1e21_V_per_m2": null}, "Mn": {"Vzz_1e21_V_per_m2": -0.51, "asymmetry": 0.19, "Vzz_axis": "along b", "isotope": "55Mn", "quadrupole_coupling_size_MHz": 4.05, "highest_NQR_line_MHz": 1.21}, "Fe1": {"Vzz_1e21_V_per_m2": -2.02, "asymmetry": 0.01}, "Fe2": {"Vzz_1e21_V_per_m2": 0.95, "asymmetry": 0.01}, "Fe3": {"Vzz_1e21_V_per_m2": null}}}, "structure": {"cell": {"a": 4.419, "b": 6.249, "c": 13.257}, "sites": [["Hf", "4g", 0, 0.2487, 0], ["Hf", "8l", 0, 0.2506, 0.3339], ["Mn", "2b", 0, 0.5, 0.5], ["Fe", "2c", 0.5, 0.5, 0], ["Fe", "4i", 0, 0, 0.1675], ["Fe", "4j", 0.5, 0, 0.333]], "relaxed_in": "r²SCAN", "starting_structure": "a calculated one from the Alexandria database"}, "ground_state": {"method": "r²SCAN", "program": "dft", "energy_above_hull_meV_per_atom": 74, "magnetic_order": "none"}, "notes_on_the_results": {"notes": ["In 10²¹ V/m², Vzz comes out as −0.82 (asymmetry 0.76) at Hf2 and +0.28 (asymmetry 0.25) at Fe3. That isn't given as a value, since it changes much with the k-points.", "At Mn, a coarser mesh of k-points changes the gradient by 8%.", "By Löwdin's projections, Mn's d orbitals hold 6.06 electrons, and dxy + dx²−y² − (dxz + dyz)/2 − dz² is −0.02, with z along the axis of Vzz. These counts move charge from anions to cations, so they compare only between sites with like neighbours, and to about 0.03 electron. A positive imbalance makes Vzz more positive, but uneven p orbitals, which aren't counted, often outweigh it.", "At Hf1, Fe1 and Fe2, a coarser mesh of k-points may change the gradient by up to a quarter, or by 0.04 × 10²¹ V/m² where it is small."]}, "run_times": {"this_property": ["r²SCAN single point with electric field gradients (12 atoms, 1,080 k-points): 37 s on 16 vCPUs (AMD EPYC).", "r²SCAN single point with electric field gradients (12 atoms, 480 k-points): 2.9 min on 4 vCPUs (Intel Xeon).", "r²SCAN single point (12 atoms, 480 k-points): 3.5 min on 4 vCPUs (Intel Xeon).", "Together these used 35 vCPU-minutes."]}}